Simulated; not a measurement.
{"formula": "C11H8Cl4N3ORe", "space_group": "P-1", "property": "orbital make-up of the electronic states", "method": {"name": "r²SCAN+rVV10, with Löwdin's projections of the states", "program": "our DFT code", "known_error": "In our tests on 61 crystals, our DFT code and VASP agreed within 0.05 eV on a centre and 1 point on a share nine times in ten, but another choice of orbitals often changes a share by 10 to 60% of itself, and typically moves a centre by 0.1 eV, or by 0.3 for an early metal's d and 0.7 for a metal's p."}, "notes": ["Our DFT code projects the states on free atoms' orbitals, made orthogonal by Löwdin's method, and our own script averages over energy, so counts and shares are approximate.", "A shell's centre is the mean energy of the middle 80% of its filled states, over all its element's atoms, and its marks are the means around their 10% and 90% points. Its count includes its share of the bonds, so a formally empty shell has one too.", "Energies are from the valence-band top, and states are counted down to −12 eV. A shell may have gaps between its marks, so its centre is a mean and needn't be a level. Weight in a distant band can pull a mark far out, and the centre too.", "The shares of the highest filled and the lowest empty state are means over any states that are degenerate with them. Those within 0.3 eV can differ, since a flatter band nearby can outweigh that state.", "The rest of the states lies in shells that aren't named, such as most elements' outer s, or in no orbital, as between the atoms. Most metals' empty p shells aren't projected on, so their neighbours' counts and shares take in part of that weight.", "These states are calculated without spin–orbit coupling, which would split Re 5d."], "caution": "Some of these results are doubtful; see the notes after them.", "values": {"filled_shells": {"Re 5d": {"electrons_per_atom": 4.6, "centre_eV": -4.48, "lower_mark_eV": -7.1, "upper_mark_eV": -0.1}, "C 2p": {"electrons_per_atom": 2.7, "centre_eV": -5.35, "lower_mark_eV": -10.0, "upper_mark_eV": -1.5}, "O 2p": {"electrons_per_atom": 4.4, "centre_eV": -5.14, "lower_mark_eV": -6.5, "upper_mark_eV": -2.8}, "N 2p": {"electrons_per_atom": 3.3, "centre_eV": -5.7, "lower_mark_eV": -10.2, "upper_mark_eV": -1.9}, "H 1s": {"electrons_per_atom": 0.7, "centre_eV": -6.28, "lower_mark_eV": -10.3, "upper_mark_eV": -3.7}, "Cl 3p": {"electrons_per_atom": 5.3, "centre_eV": -2.88, "lower_mark_eV": -5.2, "upper_mark_eV": -1.4}}, "shares_within_0.3_eV_of_the_valence_band_top_percent": {"Re 5d": 41, "Cl 3p": 34, "C 2p": 13, "N 2p": 11, "the rest": 1}, "shares_within_0.3_eV_of_the_conduction_band_bottom_percent": {"Re 5d": 36, "N 2p": 20, "C 2p": 18, "O 2p": 12, "Cl 3p": 12, "the rest": 3}, "shares_of_the_highest_filled_state_percent": {"Re 5d": 44, "Cl 3p": 33, "C 2p": 12, "N 2p": 9, "the rest": 1}, "shares_of_the_lowest_empty_state_percent": {"Re 5d": 32, "N 2p": 24, "C 2p": 22, "Cl 3p": 11, "O 2p": 9, "the rest": 3}}, "structure": {"cell": {"a": 6.868, "b": 8.452, "c": 13.128, "alpha": 78.48, "beta": 77.8, "gamma": 71.57}, "sites": [["Re", "2i", 0.0145, 0.4178, 0.252], ["C", "2i", 0.0989, 0.2008, 0.0414], ["C", "2i", 0.1218, 0.1056, 0.1401], ["C", "2i", 0.1541, 0.8537, 0.6056], ["C", "2i", 0.1837, 0.124, 0.9519], ["C", "2i", 0.2288, 0.9339, 0.1495], ["C", "2i", 0.2496, 0.6273, 0.5136], ["C", "2i", 0.2517, 0.948, 0.5231], ["C", "2i", 0.2931, 0.9542, 0.9619], ["C", "2i", 0.317, 0.858, 0.0601], ["C", "2i", 0.3514, 0.7128, 0.4289], ["C", "2i", 0.3535, 0.8754, 0.4338], ["O", "2i", 0.1656, 0.4454, 0.1361], ["N", "2i", 0.0259, 0.1793, 0.234], ["N", "2i", 0.0538, 0.9214, 0.695], ["N", "2i", 0.1551, 0.6949, 0.6017], ["H", "2i", 0.0075, 0.3316, 0.034], ["H", "2i", 0.1642, 0.1946, 0.8747], ["H", "2i", 0.2434, 0.0751, 0.5309], ["H", "2i", 0.2423, 0.5022, 0.5115], ["H", "2i", 0.2435, 0.8617, 0.2268], ["H", "2i", 0.4041, 0.726, 0.066], ["H", "2i", 0.4315, 0.9451, 0.3682], ["H", "2i", 0.4278, 0.6509, 0.3604], ["Cl", "2i", 0.0752, 0.3362, 0.6748], ["Cl", "2i", 0.2863, 0.3186, 0.3541], ["Cl", "2i", 0.3115, 0.481, 0.8022], ["Cl", "2i", 0.4008, 0.8603, 0.8498]], "relaxed_in": "r²SCAN+rVV10", "starting_structure": "a measured one from the Crystallography Open Database"}, "ground_state": {"method": "r²SCAN+rVV10", "program": "our DFT code", "energy_above_hull_meV_per_atom": 297, "magnetic_order": "none"}, "notes_on_the_results": {"notes": ["What a shell has below the lowest energy that is counted, as in the 2s bands of N, O and F, is left out, so its count can be short. That limit may run through a band here, so the marks and centres of N 2p and H 1s may depend on it.", "The remaining notes are on the crystal's structure and ground state.", "Its volume ends 5% smaller than in the measured structure from which it began. The calculation leaves out thermal and zero-point expansion.", "In our tests on crystals of molecules, so narrow a gap in r²SCAN+rVV10 was typically 25 to 40% narrower than HSE06's."]}, "run_times": {"this_property": ["Our DFT code, r²SCAN+rVV10 single point with density of states (56 atoms, 48 k-points, 315-point k-mesh for the density of states): 3.4 min on 16 vCPUs (Intel Xeon)."]}}